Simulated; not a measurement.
{"formula": "Sr6AsN2Cl3", "space_group": "C2/m", "property": "effective masses", "method": {"name": "r²SCAN+rVV10 without spin–orbit coupling or phonons, as the bare bands' conductivity masses, averaged over each edge's carriers at 300 K", "program": "The DFT code and BoltzTraP2 26.3.1", "known_error": "We have no test on bands as narrow as its holes', whose masses depend strongly on the functional, and whose real carriers often hop as small polarons, while in our tests the electrons' masses of 12 semiconductors were 8% off HSE06's."}, "notes": ["A carrier's mass is the harmonic mean over directions.", "The distance to the next band is the least at one k-point, among the states within 0.1 eV of the edge.", "Coordinates of k are in the reciprocal axes of the conventional cell.", "The remaining notes are on the crystal's structure and ground state.", "The gap in r²SCAN+rVV10 is typically 20 to 30% too narrow, by our tests."], "values": {"electron_mass_mₑ": 0.59, "electron_masses_by_direction_mₑ": {"at 17° from c": 0.55, "at 17° from the normal to the bc plane": 0.59, "along b": 0.66}, "electron_density_of_states_mass_mₑ": 1.4, "effective_density_of_conduction_states_at_300_K_per_cm3": 4.1e+19, "conduction_bottom_at": "zone-boundary point k = (0.5, 0.5, −0.5)", "distance_to_the_next_conduction_band_eV": 0.37, "hole_mass_mₑ": 6.5, "hole_masses_by_direction_mₑ": {"at 9° from a": 4.5, "along b": 4.9, "at 9° from the normal to the ab plane": 26}, "hole_density_of_states_mass_mₑ": 8.0, "effective_density_of_valence_states_at_300_K_per_cm3": 5.7e+20, "valence_top_at": "zone-boundary point k = (0, 1, 0)", "distance_to_the_next_valence_band_eV": 0.0}, "structure": {"cell": {"a": 7.049, "b": 12.207, "c": 7.455, "beta": 108.6}, "sites": [["Sr", "4i", 0.3014, 0, 0.7994], ["Sr", "8j", 0.248, 0.3154, 0.8005], ["As", "2a", 0, 0, 0], ["N", "4g", 0, 0.3331, 0], ["Cl", "2d", 0, 0.5, 0.5], ["Cl", "4h", 0, 0.163, 0.5]], "relaxed_in": "r²SCAN+rVV10", "starting_structure": "a calculated one from the Alexandria database"}, "ground_state": {"method": "r²SCAN+rVV10", "program": "dft", "energy_above_hull_meV_per_atom": 49, "magnetic_order": "none"}, "notes_on_the_results": {"notes": ["The conduction band comes within 0.02 eV of its bottom at the zone-boundary point k = (0, 1, 0) too."]}, "run_times": {"this_property": ["r²SCAN+rVV10 single point with band energies, 5 runs (12 atoms, 32 k-points): from 8 s (bands at 55 k-points) to 33 s (bands at 320 k-points) on 16 vCPUs (Intel Xeon), summing to 1.9 min.", "BoltzTraP2, band interpolation and Boltzmann transport (12 atoms, 7 bands, 569 irreducible k-points): 4 s on 4 vCPUs (AMD EPYC).", "Together these used 30 vCPU-minutes."]}}